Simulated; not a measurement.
{"formula": "Au3GaBi2", "space_group": "Imm2", "property": "Mössbauer parameters", "of": {"nucleus": "197Au"}, "method": {"name": "r²SCAN", "program": "dft", "known_error": "Those of linear gold(I) were 11 to 38% too small, and those of square-planar gold(III) up to 1.9 mm/s off, most of all where the measured one is near zero."}, "notes": ["Spin–orbit coupling is left out, which can move the gradients at and beside Au and Bi. In our tests it moved some heavy elements' by next to nothing, and Bi's in Bi₂Se₃ by over half.", "The line was fitted to shifts from −1.47 to +2.45 mm/s, so one outside that range may be further off."], "values": {"sites": {"Au1": {"isomer_shift_mm_per_s": null, "quadrupole_splitting_mm_per_s": 1.09, "Vzz_1e21_V_per_m2": 10.2, "asymmetry": 0.16, "Vzz_axis": "along c"}, "Au2": {"isomer_shift_mm_per_s": null, "quadrupole_splitting_mm_per_s": -0.3, "Vzz_1e21_V_per_m2": -2.72, "asymmetry": 0.46, "Vzz_axis": "towards a neighbouring Ga"}}}, "structure": {"cell": {"a": 4.06, "b": 15.522, "c": 4.255}, "sites": [["Au", "2a", 0, 0, 0], ["Au", "4d", 0, 0.3756, 0.2845], ["Ga", "2b", 0, 0.5, 0.8787], ["Bi", "4d", 0, 0.1784, 0.3054]], "relaxed_in": "r²SCAN", "starting_structure": "a calculated one from the Alexandria database"}, "ground_state": {"method": "r²SCAN", "program": "dft", "energy_above_hull_meV_per_atom": 68, "magnetic_order": "none"}, "notes_on_the_results": {"notes": ["The parameters are for atoms at rest. Velocities are for the γ ray of 77.3 keV. The splitting has the sign of eQVzz, for the ground level's tabulated quadrupole moment Q of +547 mb (Stone, IAEA, INDC(NDS)-0833, 2021). A site's number counts its element's sites in the structure's order.", "At Au1 the isomer shift comes out as +2.78 mm/s.", "At Au2 the isomer shift comes out as +2.79 mm/s.", "By Löwdin's projections in the DFT code, Au1's d orbitals hold 9.65 electrons, and dxy + dx²−y² − (dxz + dyz)/2 − dz² is −0.02, with z along the axis of Vzz; Au2's d orbitals hold 9.65 electrons, and dxy + dx²−y² − (dxz + dyz)/2 − dz² is +0.04, with z along the axis of Vzz. These counts move charge from anions to cations, so they compare only between sites with like neighbours, and to about 0.03 electron. A positive imbalance makes Vzz more positive, but uneven p orbitals, which aren't counted, often outweigh it.", "The isomer shift is against a source in Pt, from the density at the nucleus by a straight line that is fitted to the measured shifts of 12 sites. It misses those by nearly a fifth of their range, so the shift isn't given as a value."]}, "run_times": {"this_property": ["r²SCAN single point with electric field gradients (6 atoms, 3,087 k-points): 58 s on 4 vCPUs (Intel Xeon).", "r²SCAN single point with electric field gradients on a coarser k-mesh as a check (6 atoms, 1,600 k-points): 49 s on 4 vCPUs (Intel Xeon).", "r²SCAN single point (6 atoms, 720 k-points): 55 s on 4 vCPUs (AMD EPYC).", "Together these used 11 vCPU-minutes."]}}